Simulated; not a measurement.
{"formula": "CuGa3P2Se2", "space_group": "P-4m2", "property": "band gap under pressure", "method": {"name": "r²SCAN, from cells of slightly less and more volume with the shape and atoms relaxed, at 0 K", "program": "dft", "known_error": "In our tests of r²SCAN on nine mostly stiff crystals without moments, the gap's dE/d ln V was on average 1.0 eV from the measured one and its dE/dP 7 meV per GPa, though a soft crystal's error per GPa can be many times that."}, "notes": ["The remaining notes are on the crystal's structure and ground state.", "r²SCAN puts Cu's and Ag's filled d levels too high, so such a compound's gap is typically 0.6 to 1.1 eV too narrow, and can close."], "values": {"gap_slope_with_pressure_meV_per_GPa": 75.5, "gap_slope_with_log_volume_eV": -5.92, "least_direct_gap_slope_with_log_volume_eV": -5.92, "hydrostatic_bulk_modulus_GPa": 78.5}, "structure": {"cell": {"a": 3.884, "c": 11.142}, "sites": [["Cu", "1a", 0, 0, 0], ["Ga", "1d", 0, 0, 0.5], ["Ga", "2f", 0.5, 0.5, 0.2578], ["P", "2g", 0, 0.5, 0.3783], ["Se", "2g", 0, 0.5, 0.8745]], "relaxed_in": "r²SCAN", "starting_structure": "a calculated one, made by putting other elements into a structure from the Materials Project or the Crystallography Open Database and relaxing it with the learned potential PET-OMat"}, "ground_state": {"method": "r²SCAN", "program": "dft", "energy_above_hull_meV_per_atom": 8, "band_gap_eV": 0.85, "magnetic_order": "none"}, "notes_on_the_results": {"notes": ["With 2% less and more volume (steps of 0.02 in ln V), and the shape and atoms relaxed, the pressure changes by +1.64 and −1.50 GPa, which is a bulk modulus of 78.5 GPa. Each 1% of volume changes a by 0.33% and c by 0.33%.", "The r²SCAN gap changes by +118 meV when squeezed and by −119 meV when stretched, so dE/d ln V is −5.92 eV and dE/dP is 75.5 meV per GPa.", "The gap stays direct, so the least direct gap has nearly the same slope."]}, "run_times": {"this_property": ["r²SCAN relaxation in a fixed cell, 5 runs (8 atoms, 256 k-points): from 13 s (1 step) to 68 s (3 steps) on 4 vCPUs (AMD EPYC), summing to 3.2 min.", "r²SCAN single point with band energies, 3 runs (8 atoms, 128 k-points, bands at 24 k-points): 7 to 8 s each on 4 vCPUs (AMD EPYC), summing to 23 s.", "Together these used 14 vCPU-minutes."]}}